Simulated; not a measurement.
{"formula": "V0.75Al0.25B2", "space_group": "P6/mmm", "property": "random alloy", "of": {"alloy": "V1-xAlxB2", "x": 0.25}, "method": {"name": "r²SCAN on a special quasirandom cell of 60 atoms, at 0 K and without the entropy of mixing", "program": "The DFT code, and icet 4.0 for the arrangement", "known_error": "We have no test on such alloys, and in our tests on eight alloys of two metals, the mixing energy missed the measured or fitted one by 17 meV per atom on average, and by 48 in Cu–Au."}, "notes": ["Neither end member was found to have moments, and the cell was calculated without spin.", "The distances are means over each shared site's 12 nearest atoms.", "The formation energy is relative to fcc Al, bcc V and α-rhombohedral B.", "Our list of phases has no other structure of this formula, so none was compared."], "structure": {"cell": {"a": 2.972, "c": 3.092}, "sites": [[{"V": 0.75, "Al": 0.25}, "1a", 0, 0, 0], ["B", "2d", "1/3", "2/3", 0.5]], "relaxed_in": "r²SCAN", "starting_structure": "one between the relaxed VB2 and AlB2, both begun in the structure of VB2, which is a measured one from the Crystallography Open Database"}, "values": {"mixing_energy_meV_per_atom": 18.1, "interaction_parameter_eV_per_shared_site": 0.29, "formation_energy_eV_per_atom": -0.574, "density_g_per_cm3": 4.67, "volume_Å3_per_atom": 7.88, "volume_above_vegards_law_percent": -0.6, "mean_nearest_neighbour_distances_Å": {"V–B": 2.31, "Al–B": 2.31}}, "ground_state": {"method": "r²SCAN", "program": "dft", "energy_above_hull_meV_per_atom": 23}, "notes_on_the_results": {"notes": ["Among measured and predicted phases the hull is of VB2 (P6/mmm), Al23B50 (P-1) and Al, and lies 5 meV per atom below the end members in this structure, from which the mixing energy is taken.", "The mixing energy takes the end members on the cell's own k-points, and would be 17.9 meV per atom with them on their usual meshes. In our tests on small cells of metals, the k-points left errors of up to 4 meV per atom in the mixing energy.", "The structure is the supercell's average, in VB2's symmetry, and the atoms lie up to 0.09 Å from its sites. A learned potential took the relaxation's first steps, and DFT finished it."]}, "run_times": {"this_property": ["r²SCAN single point, 14 runs: from 3 s (3 atoms, 8×8×8 k-mesh, spin-polarised) to 11 s (3 atoms, 4,320 k-points) on 4 vCPUs, summing to 70 s.", "r²SCAN single point (60 atoms, 6×6×6 k-mesh): 2.2 min on 16 vCPUs (AMD EPYC).", "r²SCAN relaxation, 6 runs (3 atoms): from 5 s (648 k-points, 4 steps) to 14 s (9,680 k-points, 7 steps) on 4 vCPUs, summing to 50 s.", "r²SCAN relaxation (60 atoms, 96 k-points, 5 steps): 1.8 min on 16 vCPUs (AMD EPYC).", "r²SCAN single point with band energies, 2 runs (3 atoms): 5 s (13×13×13 k-mesh, bands at 632 k-points) and 5 s (2,028 k-points, bands at 580 k-points) on 4 vCPUs (AMD EPYC).", "The learned potential PET-MAD, first guess at the structure, which DFT may not use (3 atoms): 10 s on 4 vCPUs (AMD EPYC).", "The learned potential PET-MAD, relaxations of the shaken end members, with the choice of their supercell (60 atoms): 52 s on 4 vCPUs (AMD EPYC).", "icet and the learned potential PET-MAD, search for a special quasirandom structure, and its relaxation to start DFT from (60 atoms): 30 s on 4 vCPUs (AMD EPYC).", "Together these used 79 vCPU-minutes.", "Its runs, timed or not, include those on its pure end members."]}}